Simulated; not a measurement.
{"formula": "PuPb2", "space_group": "I4_1/amd", "property": "electric field gradients and quadrupole couplings", "method": {"name": "r²SCAN", "program": "dft", "known_error": "In our tests on 74 crystals, none a known magnet or with a U, 83 quadrupole couplings lay typically 10% from the measured ones, but small ones can be far off, and in four salts with nearly degenerate d orbitals Fe's Mössbauer splittings were mostly 1.6 to 3 times too large."}, "notes": ["The gradients are for atoms at rest. Vzz is the tensor's principal value of largest size. A site's number counts its element's sites in the structure's order.", "Spin–orbit coupling is left out, which can move the gradients at and beside Pu and Pb. In our tests it moved some heavy elements' by next to nothing, and Bi's in Bi₂Se₃ by over half.", "We haven't compared a gradient at Pb1 and Pb2 with measurement, so the known error doesn't cover it.", "The remaining notes are on the crystal's structure and ground state.", "A partly filled 5f shell has several states in r²SCAN, and a calculation can end in one that is up to 0.1 eV per atom above the lowest, with another gap and another ranking of the magnetic orders. In our tests, r²SCAN's volumes for metals with moments on plutonium ran from 6% too small to 10% too large.", "The ground state's moments on plutonium are the spins alone, without the orbital moments that spin–orbit coupling brings. The real moments on plutonium, and their order, may be quite different, and in many such metals they vanish.", "DFT can miss strong correlation in the 5f bands of plutonium, so the real states at the Fermi level may be quite different.", "r²SCAN can give a metal moments that are too large, or that the real one lacks, and can choose the wrong order."], "caution": "Some of these results are doubtful; see the notes after them.", "values": {"sites": {"Pu": {"Vzz_1e21_V_per_m2": null}, "Pb1": {"Vzz_1e21_V_per_m2": 48.1, "asymmetry": 0.0, "Vzz_axis": "at right angles to c"}, "Pb2": {"Vzz_1e21_V_per_m2": 46.1, "asymmetry": 0.92}}}, "structure": {"origin_choice": 2, "cell": {"a": 4.754, "c": 30.72}, "sites": [["Pu", "8e", 0, 0.25, 0.2987], ["Pb", "8e", 0, 0.25, 0.1235], ["Pb", "8e", 0, 0.25, 0.7879]], "relaxed_in": "r²SCAN", "starting_structure": "a calculated one from the Materials Project"}, "ground_state": {"method": "r²SCAN", "program": "dft", "energy_above_hull_meV_per_atom": 19, "magnetic_order": "antiferromagnetic"}, "notes_on_the_results": {"notes": ["In 10²¹ V/m², Vzz comes out as +21.6 (asymmetry 0.13) at Pu. That isn't given as a value, since the f shell may be partly filled, and this calculation can't be relied on for which of its orbitals are filled.", "By Löwdin's projections, Pb1's p orbital along the axis of Vzz holds 0.64 electrons, and the two across it 0.85 each on average; Pb2's p orbital along the axis of Vzz holds 0.67 electrons, and the two across it 0.89 each on average. These counts move charge from anions to cations, so they compare only between sites with like neighbours, and to about 0.03 electron. In our tests such counts followed large changes of a gradient, but not always those of about 10%.", "The gradients are those of the magnetic state, whose order, uneven filling of the orbitals or slight distortion can give a site a gradient or an asymmetry that the structure's symmetry forbids. Where it makes a site's atoms differ, the largest is given. Vzz runs from +46.3 to +48.1 at Pb1 and from −17.6 to +21.6 at Pu.", "Where the asymmetry is near 1, Vzz's sign and axis say little.", "The remaining notes are on the crystal's structure and ground state.", "In its magnetic order, a distortion strains the crystal by up to 0.8% and shifts atoms by up to 0.03 Å, which is averaged out in the structure that is given."]}, "run_times": {"this_property": ["r²SCAN single point with electric field gradients, with its SCF unconverged, 2 runs (24 atoms, spin-polarised): 7.8 min (144 k-points) and 17 min (320 k-points) on 16 vCPUs (AMD EPYC).", "r²SCAN single point with electric field gradients, 2 runs (24 atoms, spin-polarised): 22 min (144 k-points) and 64 min (320 k-points) on 32 vCPUs.", "r²SCAN single point, with its SCF unconverged (24 atoms, 144 k-points, spin-polarised): 6.1 min on 16 vCPUs (AMD EPYC).", "r²SCAN single point (24 atoms, 144 k-points, spin-polarised): 20 min on 32 vCPUs (AMD EPYC).", "Together these used 65 vCPU-hours."]}}